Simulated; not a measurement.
{"formula": "AgBr", "space_group": "Fm-3m", "property": "the optical frequencies, with the atoms that move in each", "method": {"name": "lattice dynamics at Γ, starting from the crystal as relaxed in HSEsol", "program": "our DFT code", "run_in": "HSEsol", "as_run": ["Our DFT code calculated the vibrations at Γ by perturbation theory in HSEsol, for the relaxed crystal."], "in_general": "The harmonic frequencies at the zone centre of the primitive cell are calculated in the ground state's own method and magnetic order, for a metal or an insulator. They leave out the longitudinal shift, anharmonicity and the rest of the zone, so they can't show that a crystal is stable. Against 15 or more crystals' measurements, r²SCAN's and HSE06's highest frequency was typically 2 or 3% off, more if soft. Our DFT code gives the force constants, or VASP the forces on displaced atoms, from which our own scripts take them. The scripts impose the crystal's symmetry and the acoustic sum rule, and find the modes."}, "notes": ["Our DFT code calculated the vibrations at Γ by perturbation theory in HSEsol, for the relaxed crystal."], "structure": {"cell": {"a": 5.711}, "sites": [["Ag", "4a", 0, 0, 0], ["Br", "4b", 0.5, 0.5, 0.5]], "relaxed_in": "HSEsol", "starting_structure": "a measured one from the Crystallography Open Database"}, "values": {"lowest_optical_vibration_at_Γ_in_cm⁻¹": 82, "highest_vibration_at_Γ_without_the_longitudinal_shift_in_cm⁻¹": 82}, "notes_on_the_results": {"notes": ["Optical vibrations at Γ in cm⁻¹: 82 (×3). Its kinetic energy is 57% Br and 43% Ag. In a polar crystal these are the transverse frequencies.", "Each element's frequency in cm⁻¹, if one of its atoms moved in every primitive cell, all in step, with the other atoms held, as a root mean square over sites and directions: Ag 53 and Br 62. The root mean square of all the frequencies at Γ, with the three acoustic ones as zero, is 58 cm⁻¹."]}, "run_times": {"this_calculation": ["Our DFT code, HSEsol DFPT Γ-point phonons with their ground state (2 atoms, 6×6×6 k-mesh): 33 s on 16 vCPUs (Intel Xeon)."]}}